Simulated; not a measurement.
{"formula": "Na3BP2", "space_group": "P2_1/c", "property": "point defect", "of": {"defect": "interstitial Na"}, "method": {"name": "DD-RSH-CAM supercell at one k-point, with the atoms held where r²SCAN left them after a search in PBEsol, and corrected for its size", "program": "VASP 6.6.1, with our DFT code for the band gap and the permittivities, and pydefect 0.10.1 for the correction"}, "notes": ["Charges from +1 to −1 were calculated, in a supercell of 72 atoms whose images lie 11.6 Å apart. There, at one mean-value k-point, away from Γ, VASP relaxed seven defect structures with PBEsol, and then, with r²SCAN, the best at each charge that the defect held. A relaxation stops, often at its first step in the second functional, once it is predicted to gain under 4 meV more in the first or 8 meV in the second, and that gain is counted. One that runs out of steps may have up to 50 meV left. The size correction (after Kumagai and Oba) uses a static permittivity of 7.0 to 12.3 by axis.", "VASP then ran DD-RSH-CAM on four of the defect's structures and on the perfect cell, with the atoms held. Those are the states that were stable in r²SCAN or might become so, and the hybrid hasn't tested any other charge. The valence-band top is the perfect cell's highest level, moved by r²SCAN's step from its k-point to the true top, and the gap of 3.3 eV is DD-RSH-CAM's by our DFT code. DD-RSH-CAM's share of exact exchange falls from 100% at short range to 22% at long range, which is the inverse of the crystal's electronic permittivity, and is half way between at 0.4 Å.", "Only its likeliest places were calculated, so a lower one may have been missed. Only the nearest neighbours are listed, so longer bonds may be left out.", "The remaining notes are on the crystal's structure and ground state.", "The gap in r²SCAN is typically 20 to 30% too narrow, by our tests."], "values": {"host_band_gap_eV": 3.27, "stable_charges": [1, 0], "further_charges_may_be_stable": true, "transition_levels": [{"charges": "+1/0", "above_valence_band_eV": 2.73, "below_conduction_band_eV": 0.54}]}, "structure": {"cell": {"a": 6.97, "b": 9.227, "c": 9.112, "beta": 110.91}, "sites": [["Na", "4e", 0.2226, 0.0258, 0.3898], ["Na", "4e", 0.2417, 0.0676, 0.9761], ["Na", "4e", 0.2628, 0.7144, 0.1823], ["B", "4e", 0.226, 0.1715, 0.6821], ["P", "4e", 0.002, 0.7241, 0.3644], ["P", "4e", 0.4475, 0.0605, 0.732]], "relaxed_in": "r²SCAN", "starting_structure": "a measured one from the Crystallography Open Database"}, "ground_state": {"method": "r²SCAN", "program": "our DFT code", "energy_above_hull_meV_per_atom": 6, "magnetic_order": "none"}, "notes_on_the_results": {"notes": ["As the Fermi level rises through the gap, the defect's charge goes from +1 to 0. (+1/0) lies 2.73 eV above the valence-band top and 0.54 eV below the conduction-band bottom. No negative state was found to be stable in the gap (but no starting structure put a second electron into the first one's distortion).", "Counting from the valence-band top, the study from r²SCAN's energies, in HSE06's gap of 2.6 eV, has (+1/0) at 1.83 eV. That puts (+1/0) 0.78 eV below HSE06's conduction-band bottom. That study's energy at a charge of 0 isn't plain r²SCAN's, whose self-interaction tends to spread a carrier. The trapped electron's energy is taken from its orbital, as calculated in the same structure without that carrier. Not all of that study's levels are settled.", "At a charge of +1, it has 4 P at 2.85 to 3.09 Å, 5 Na at 2.90 to 3.15 Å and 2 B at 2.90 to 3.16 Å. At a charge of 0, with one unpaired electron and 55% of the atoms' spin on one B, it has 2 B at 2.76 to 2.96 Å, 4 P at 2.86 to 3.15 Å and 6 Na at 2.90 to 3.59 Å.", "With self-interaction taken out, the study in r²SCAN traps an electron 0.78 eV from the conduction-band bottom, at a charge of 0. Methods can differ by half an eV or more on such a carrier, even on one structure.", "The remaining notes are on the crystal's structure and ground state.", "An estimate puts this formula's other structure higher. It rests on a stored DFT result in our DFT code's r²SCAN+rVV10, shifted by a fit to the scale of our DFT code's r²SCAN. Only the shift depends on a structure that a learned potential relaxed."], "on_the_method": {"known_error": "This sort of defect wasn't checked systematically, but donors' levels deeper than 0.1 eV were 0.4 eV from measured ones on average, and anion vacancies' 0.2 eV."}}, "run_times": {"this_property": ["Our DFT code, r²SCAN DFPT permittivity and Born charges with their ground state (24 atoms, 24 k-points, further k-points of its own for the field's response): 5 s on one H100 GPU.", "Our DFT code, RPA@r²SCAN dielectric matrix at one q-point with its ground state (24 atoms, 2 k-points, 2,284 empty bands, 100 eV screening cutoff): 3.9 min on 16 vCPUs (Intel Xeon).", "Our DFT code, DD-RSH-CAM single point (24 atoms, 20 k-points): 2.9 min on 32 vCPUs (Intel Xeon).", "Our DFT code, DD-RSH-CAM's screened stand-in single point with band energies (24 atoms, 20 k-points, bands at 4 k-points): 4.1 min on 32 vCPUs (Intel Xeon).", "Our DFT code, r²SCAN single point (24 atoms, 20 k-points): 23 s on 4 vCPUs (AMD EPYC 7R43).", "Our DFT code, HSE06 single point with band energies (24 atoms, 20 k-points, bands at 4 k-points): 3.0 min on 32 vCPUs (Intel Xeon).", "Our DFT code, r²SCAN single point with band energies (24 atoms, 40 k-points, bands at 4 k-points): 9 s on 16 vCPUs (AMD EPYC).", "Our DFT code, r²SCAN DFPT Γ-point phonons, permittivity and Born charges with their ground state (24 atoms, 24 k-points, further k-points of its own for the field's response): 60 s on 16 vCPUs (AMD EPYC).", "pydefect, finite-size charge corrections, 17 runs: 2 to 3 s each on 4 vCPUs (AMD EPYC), summing to 42 s.", "Its runs, timed or not, include those on the perfect crystal, and the semilocal search for the defect's structures."]}}